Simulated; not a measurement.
{"material": "amorphous SiO₂/largely crystalline HfO₂ with an oxide layer of 50% Nd and 50% Sc, at 3.6×10¹⁴ cations/cm²", "family": "thinner and thicker dipole layers between amorphous silica and largely crystalline hafnia", "design": {"dopant": "Sc", "codopant": "Nd", "share": 50, "cations": 4}, "added_cations_1e14_per_cm2": {"Nd": 1.81, "Sc": 1.81}, "method": "Learned potentials made this structure. NEP89 quenched the two films, and PET-MAD relaxed them, and then, with every mass set to 25 u, melted the middle of the stack at 5000 K, held it at 3200 K for 4.5 ps, cooled it to 1400 K in 9 ps and then to 100 K, and relaxed it. r²SCAN in our DFT code at 500 eV (PAW, Γ point, dipole correction) then relaxed it for up to 12 steps, towards 0.12 eV/Å. Atoms tagged 0 stayed where the potentials put them, and those tagged 2 moved as one body. The undoped stacks' and crystalline oxides' values were calculated beforehand in our DFT code, with the same PAW files. A threshold shift is the vacuum step of a blank, which is the same stack with a layer of HfO₂, less this stack's. The learned potential is poor for open 4f shells, so it melted La in place of Nd, and only the DFT relaxation tells the two apart. There Nd is trivalent, with its 4f electrons held in the core, so their levels are left out of the gap. The blank's layer has as many cations as this one. What HSE06 adds to the blank is taken from a blank with eight. No cell was tested for whether bonds still join the silica to the hafnia.", "check_against_measurements": "At this dose the method failed its check. With La, Al and Y, mean shifts from the blank were 0.165 V off, where predicting no shift gives 0.166, though the three came out in the measured order. From the stack with no layer, which wasn't the check's zero, they were 0.05 V off. The measured values were interpolated or scaled from other doses, and the other elements and quantities are unchecked at this one. No measured shift was compared for Nd. Measured with Sc alone, in other stacks: −0.05 V for a whole film of its oxide, with fixed charge taken out (Adachi et al., ECS Transactions 11(4), 157, 2007).", "limits": "There is no silicon channel, gate metal or fixed charge, and the layer was put at the interface by hand. The potentials have no explicit long-range electrostatics. PET-MAD's energies favour large dipoles more than r²SCAN's do, so it probably exaggerates differences between layers. The slab's free faces can set its gap. The melt's height is fixed by an assumed volume for each oxide, which the added thickness mostly repeats.", "note": "This is one small glass. Its step scatters from glass to glass by 0.6 to 1.2 V, depending on the layer, so only the mean of many is a prediction. A state's shares are as our DFT code divides it among the atoms, and another division would give other shares.", "caution": "Some of these results are doubtful; see the notes after them.", "zero_of_the_shifts": "The blank only adds HfO₂ to HfO₂, which should shift nothing, yet its vacuum step lies 0.21 ± 0.05 V from that of the stack with no layer, for an unknown cause. So the zero of these shifts is unsure by about that much, and those from the blank were mostly more negative than the measured ones.", "threshold_shift_of_all_cells_V": {"mean": -0.239, "standard_error": 0.07, "cells": 127, "mean_from_the_stack_with_no_layer": -0.028}, "r2SCAN": {"vacuum_step_hafnia_less_silica_eV": -0.532, "slab_gap_eV": 4.423, "highest_filled_state_shares": {"O": 0.95, "Si": 0.0, "Hf": 0.05, "Nd": 0.0, "Sc": 0.0}, "lowest_empty_state_shares": {"O": 0.65, "Si": 0.18, "Hf": 0.08, "Nd": 0.07, "Sc": 0.02}, "threshold_shift_V": -1.17, "largest_force_left_eV_per_angstrom": 0.083, "dopants": {"Nd": {"effective_coordination_number": 3.83, "oxygen_bond_angstrom": 2.319, "share_of_its_oxygens_on_Si": 0.25, "share_of_its_oxygens_on_Hf": 0.88}, "Sc": {"effective_coordination_number": 5.67, "oxygen_bond_angstrom": 2.119, "share_of_its_oxygens_on_Si": 0.0, "share_of_its_oxygens_on_Hf": 1.0}}, "Si_O_Si_bridges": 45, "oxygens_on_one_Si": 6, "O_O_bonds": 0}, "structure_from_the_learned_potentials": {"cell_angstrom": [10.5, 10.5, 28.0], "elements": "O Si Si O O Si Si O O Si O O Si O O O O O Si O O O O O O O O O Si O O Si O O O Si Si O O O Si O O O Si O O Si O O Si Si Si O Si O O O O Si O O Si Si Si O Si Si O O O O O O Hf O Hf Hf O O O O Hf Hf O Hf O O O O O O Hf Hf O O Hf Hf O O Hf O O Hf Hf O O O O Hf Hf O O Hf O O Hf O O O O O Hf O O Hf O Hf O Hf O O O O Hf O O O Hf O O O O Hf Nd O O O Nd Sc Sc O O O", "tags": "0111010000010110100011110101010100000000111101111010001110010101110110011122112221212211122212112211221222211112112111221212121112222212112211211111111111", "positions_angstrom": [[0.079, 10.281, 7.79], [7.775, 5.104, 13.919], [7.197, 5.482, 10.982], [1.118, 3.722, 9.968], [1.404, 2.57, 7.586], [6.517, 3.04, 9.263], [5.028, 10.358, 7.154], [2.867, 2.865, 5.476], [10.083, 4.404, 7.809], [9.795, 4.608, 6.198], [2.537, 8.238, 8.558], [6.99, 1.792, 10.311], [1.362, 2.436, 5.964], [8.987, 8.607, 11.854], [4.777, 0.32, 11.081], [9.0, 10.304, 5.631], [8.049, 6.734, 10.352], [5.268, 10.115, 8.733], [1.043, 3.939, 8.386], [8.203, 4.44, 5.847], [8.853, 9.045, 9.229], [5.802, 6.138, 11.397], [1.516, 3.396, 17.978], [1.354, 9.924, 9.83], [4.459, 1.349, 6.85], [0.667, 9.794, 12.248], [0.972, 0.906, 5.574], [4.42, 8.176, 10.42], [0.024, 10.211, 6.152], [0.231, 4.418, 12.292], [4.045, 9.175, 6.621], [5.476, 1.803, 11.115], [6.815, 3.069, 7.63], [0.403, 8.743, 5.631], [2.076, 5.134, 7.991], [9.358, 0.05, 8.842], [3.682, 5.298, 8.213], [0.218, 3.483, 5.437], [10.279, 6.094, 5.748], [7.656, 1.917, 5.511], [4.332, 6.626, 10.945], [0.479, 7.178, 13.015], [7.742, 4.744, 12.31], [2.749, 3.859, 12.268], [0.621, 7.326, 6.371], [3.917, 5.588, 9.77], [5.638, 2.058, 12.703], [5.249, 9.526, 10.232], [6.776, 9.183, 10.72], [2.228, 7.192, 6.16], [0.106, 8.272, 11.924], [4.264, 2.882, 6.322], [7.805, 0.562, 6.376], [8.265, 0.832, 7.921], [0.719, 0.385, 10.981], [4.977, 2.875, 9.947], [7.149, 4.432, 9.763], [6.435, 10.212, 6.372], [4.238, 3.925, 7.579], [0.224, 5.592, 13.448], [4.31, 6.599, 7.459], [0.571, 7.653, 10.495], [3.308, 7.849, 7.169], [1.382, 3.46, 11.557], [1.045, 8.379, 9.114], [9.77, 0.767, 10.242], [7.058, 3.302, 6.059], [8.123, 8.325, 10.49], [3.407, 6.535, 12.221], [5.545, 3.432, 5.442], [0.199, 7.421, 7.956], [7.701, 3.833, 14.926], [9.591, 3.762, 18.866], [3.872, 6.959, 14.933], [4.221, 3.747, 21.037], [0.339, 3.749, 22.511], [5.898, 5.501, 18.424], [5.81, 7.901, 14.901], [5.636, 5.502, 20.554], [3.107, 5.496, 20.749], [2.781, 0.245, 22.559], [4.849, 8.703, 16.648], [6.884, 1.996, 22.137], [0.51, 5.262, 18.422], [8.358, 5.497, 20.749], [6.885, 8.995, 22.137], [6.068, 9.167, 13.514], [1.862, 8.515, 16.953], [6.879, 3.532, 18.145], [8.03, 7.245, 22.561], [5.59, 3.75, 22.509], [5.634, 1.999, 20.552], [3.274, 5.239, 13.758], [1.636, 8.994, 22.139], [6.668, 0.918, 15.172], [9.145, 1.983, 16.876], [1.635, 5.495, 22.14], [4.222, 7.247, 21.038], [9.28, 0.099, 14.594], [1.192, 0.558, 17.36], [1.635, 1.996, 22.137], [0.34, 0.249, 22.51], [1.447, 5.297, 14.452], [9.472, 3.746, 21.037], [9.472, 7.248, 21.037], [0.339, 7.251, 22.513], [0.385, 2.0, 20.553], [4.638, 5.479, 16.96], [9.713, 0.232, 19.008], [8.563, 7.296, 17.293], [8.361, 3.937, 16.84], [3.108, 8.996, 20.749], [4.538, 2.143, 16.804], [4.792, 1.852, 14.769], [8.031, 0.245, 22.56], [4.435, 7.306, 18.849], [3.395, 7.241, 16.944], [6.885, 0.283, 17.96], [2.78, 7.243, 22.562], [3.107, 1.998, 20.748], [9.752, 5.498, 16.883], [8.357, 8.997, 20.749], [8.263, 0.102, 16.311], [2.781, 3.746, 22.563], [7.078, 7.491, 18.657], [9.471, 0.247, 21.036], [4.512, 0.19, 18.963], [5.621, 1.878, 18.43], [3.279, 0.693, 14.638], [4.22, 0.247, 21.036], [5.589, 0.251, 22.51], [0.386, 5.501, 20.555], [8.357, 1.998, 20.747], [5.589, 7.25, 22.512], [5.748, 9.083, 18.408], [0.386, 9.0, 20.553], [6.696, 6.254, 14.222], [9.286, 5.692, 14.142], [6.886, 5.495, 22.139], [5.636, 9.0, 20.554], [9.982, 7.214, 18.834], [4.449, 3.751, 18.924], [8.031, 3.745, 22.561], [0.124, 1.923, 18.346], [7.56, 0.243, 13.081], [9.625, 9.078, 16.914], [7.371, 8.567, 16.092], [1.224, 1.781, 11.62], [1.383, 10.187, 15.305], [0.479, 9.222, 18.373], [3.368, 3.898, 17.168], [4.0, 3.738, 14.864], [7.297, 5.709, 16.955], [2.183, 5.756, 17.546]]}, "structure_after_r2SCAN": {"cell_angstrom": [10.5, 10.5, 28.0], "elements": "O Si Si O O Si Si O O Si O O Si O O O O O Si O O O O O O O O O Si O O Si O O O Si Si O O O Si O O O Si O O Si O O Si Si Si O Si O O O O Si O O Si Si Si O Si Si O O O O O O Hf O Hf Hf O O O O Hf Hf O Hf O O O O O O Hf Hf O O Hf Hf O O Hf O O Hf Hf O O O O Hf Hf O O Hf O O Hf O O O O O Hf O O Hf O Hf O Hf O O O O Hf O O O Hf O O O O Hf Nd O O O Nd Sc Sc O O O", "tags": "0111010000010110100011110101010100000000111101111010001110010101110110011122112221212211122212112211221222211112112111221212121112222212112211211111111111", "positions_angstrom": [[0.079, 10.281, 7.79], [7.87, 4.941, 13.789], [7.23, 5.472, 10.913], [1.1, 3.685, 9.95], [1.404, 2.57, 7.586], [6.504, 3.031, 9.247], [5.028, 10.358, 7.154], [2.867, 2.865, 5.476], [10.083, 4.404, 7.809], [9.795, 4.608, 6.198], [2.537, 8.238, 8.558], [7.019, 1.786, 10.268], [1.362, 2.436, 5.964], [9.02, 8.579, 11.803], [4.815, 0.278, 11.079], [9.0, 10.304, 5.631], [8.082, 6.715, 10.271], [5.268, 10.115, 8.733], [1.043, 3.939, 8.386], [8.203, 4.44, 5.847], [8.889, 9.025, 9.186], [5.85, 6.133, 11.377], [1.656, 3.147, 17.738], [1.337, 9.907, 9.811], [4.459, 1.349, 6.85], [0.723, 9.742, 12.23], [0.972, 0.906, 5.574], [4.448, 8.142, 10.398], [0.024, 10.211, 6.152], [0.272, 4.38, 12.27], [4.045, 9.175, 6.621], [5.513, 1.759, 11.076], [6.815, 3.069, 7.63], [0.403, 8.743, 5.631], [2.076, 5.134, 7.991], [9.358, 0.05, 8.842], [3.682, 5.298, 8.213], [0.218, 3.483, 5.437], [10.279, 6.094, 5.748], [7.656, 1.917, 5.511], [4.368, 6.595, 10.933], [0.531, 7.162, 13.007], [7.851, 4.674, 12.162], [2.802, 3.775, 12.163], [0.621, 7.326, 6.371], [3.962, 5.556, 9.757], [5.73, 1.993, 12.654], [5.274, 9.493, 10.218], [6.821, 9.171, 10.643], [2.228, 7.192, 6.16], [0.134, 8.235, 11.906], [4.264, 2.882, 6.322], [7.805, 0.562, 6.376], [8.265, 0.832, 7.921], [0.72, 0.35, 10.98], [4.973, 2.824, 9.928], [7.091, 4.455, 9.68], [6.435, 10.212, 6.372], [4.238, 3.925, 7.579], [0.281, 5.561, 13.414], [4.31, 6.599, 7.459], [0.596, 7.614, 10.482], [3.308, 7.849, 7.169], [1.396, 3.415, 11.524], [1.044, 8.365, 9.11], [9.753, 0.727, 10.269], [7.058, 3.302, 6.059], [8.158, 8.297, 10.436], [3.405, 6.457, 12.17], [5.545, 3.432, 5.442], [0.199, 7.421, 7.956], [7.935, 3.605, 14.696], [9.745, 3.493, 18.625], [3.988, 6.766, 14.782], [4.409, 3.474, 20.802], [0.527, 3.477, 22.277], [6.064, 5.222, 18.19], [5.922, 7.71, 14.719], [5.824, 5.229, 20.32], [3.294, 5.224, 20.514], [2.968, -0.027, 22.325], [5.001, 8.48, 16.461], [7.072, 1.723, 21.903], [0.668, 5.001, 18.194], [8.546, 5.225, 20.515], [7.073, 8.723, 21.903], [6.166, 8.951, 13.312], [2.007, 8.262, 16.712], [7.044, 3.243, 17.906], [8.218, 6.973, 22.326], [5.778, 3.477, 22.275], [5.821, 1.727, 20.317], [3.348, 5.086, 13.68], [1.824, 8.722, 21.904], [6.743, 0.675, 15.001], [9.305, 1.707, 16.642], [1.823, 5.223, 21.905], [4.41, 6.975, 20.804], [9.362, -0.111, 14.355], [1.325, 0.302, 17.099], [1.823, 1.724, 21.903], [0.527, -0.023, 22.276], [1.524, 5.239, 14.378], [9.66, 3.474, 20.803], [9.659, 6.976, 20.803], [0.526, 6.979, 22.279], [0.572, 1.728, 20.319], [4.81, 5.24, 16.733], [9.88, -0.04, 18.767], [8.735, 7.027, 17.034], [8.547, 3.663, 16.642], [3.296, 8.723, 20.515], [4.651, 1.887, 16.623], [4.82, 1.608, 14.629], [8.218, -0.027, 22.325], [4.623, 7.049, 18.634], [3.556, 7.013, 16.783], [7.057, 0.029, 17.746], [2.968, 6.971, 22.327], [3.295, 1.726, 20.514], [9.942, 5.216, 16.638], [8.545, 8.725, 20.515], [8.399, -0.152, 16.096], [2.969, 3.473, 22.328], [7.278, 7.238, 18.411], [9.659, -0.025, 20.802], [4.692, -0.082, 18.734], [5.78, 1.612, 18.216], [3.342, 0.43, 14.436], [4.408, -0.025, 20.802], [5.776, -0.022, 22.275], [0.574, 5.229, 20.32], [8.545, 1.725, 20.513], [5.776, 6.978, 22.278], [5.947, 8.824, 18.2], [0.573, 8.728, 20.319], [6.69, 5.973, 14.11], [9.31, 5.695, 14.042], [7.074, 5.223, 21.904], [5.824, 8.727, 20.32], [10.15, 6.956, 18.58], [4.631, 3.496, 18.698], [8.219, 3.473, 22.327], [0.286, 1.653, 18.108], [7.587, 0.114, 12.951], [9.793, 8.827, 16.639], [7.518, 8.313, 15.867], [1.223, 1.745, 11.599], [1.443, 9.867, 15.094], [0.632, 8.954, 18.139], [3.509, 3.659, 16.968], [3.966, 3.495, 14.748], [7.484, 5.424, 16.753], [2.369, 5.519, 17.402]]}, "notes_on_the_results": {"known_limit": "Where our DFT code holds a lanthanide's 4f shell in the core, it uses pslibrary's PAW files with an added f projector. That projector was set by agreement with VASP, so a repeat in VASP isn't wholly independent. "}, "run_times": ["melt and quench of 2 cells with the learned potential PET-MAD, 64 runs (154 atoms): 2,997 to 4,966 s each on 4 vCPUs (AMD EPYC, Intel Xeon).", "r²SCAN relaxation in our DFT code, 128 runs (154 atoms): 98 to 805 s each on 16 vCPUs (AMD EPYC, Intel Xeon).", "HSE06 single point in our DFT code, 4 runs (154 atoms): 372 to 585 s each on 16 vCPUs (AMD EPYC)."]}